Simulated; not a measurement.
{"formula": "KSn2MoF8", "space_group": "P-1", "property": "Bader charges", "method": {"name": "r²SCAN+U (U = 2.7 eV on Mo), with Bader's analysis of the density", "program": "our DFT code", "known_error": "In our tests on over 100 crystals, our DFT code's and VASP's mean charges of an element differed by 0.01 e in the median, and by about 0.3 e at most, in perchlorates, where our DFT code's match a calculation with all the electrons."}, "notes": ["A Bader charge is not an oxidation state: in a salt it's usually smaller, and in an alloy it also counts how the atoms share the space.", "Our own script averages the atoms' charges, and gives any maximum of the density on a bond between two like atoms of a non-metal or metalloid to those atoms.", "The values leave out spin–orbit coupling.", "The remaining notes are on the crystal's structure and ground state.", "The gap in r²SCAN+U may be too narrow, but a U on Mo or W can also open a gap in a crystal that is really a metal.", "r²SCAN+U can choose the wrong magnetic order, or give one to a crystal that really has none."], "caution": "The crystal's structure or ground state is in some doubt; see the notes after the results.", "structure": {"cell": {"a": 4.985, "b": 5.5, "c": 7.27, "alpha": 93.82, "beta": 86.62, "gamma": 86.28}, "sites": [["K", "1a", 0, 0, 0], ["Sn", "2i", 0.5, 0.5283, 0.736], ["Mo", "1b", 0, 0, 0.5], ["F", "2i", 0.1533, 0.7521, 0.2821], ["F", "2i", 0.311, 0.9356, 0.6684], ["F", "2i", 0.159, 0.2781, 0.3583], ["F", "2i", 0.4039, 0.2934, 0.0209]], "relaxed_in": "r²SCAN+U (U = 2.7 eV on Mo)", "starting_structure": "a calculated one from the Alexandria database"}, "values": {"mean_charges_e": {"K": 0.91, "Sn": 1.6, "Mo": 2.18, "F": -0.79}, "mean_basin_volumes_Å3": {"K": 19.4, "Sn": 22.0, "Mo": 13.0, "F": 15.0}}, "ground_state": {"method": "r²SCAN+U", "program": "our DFT code", "energy_above_hull_meV_per_atom": 30, "magnetic_order": "ferromagnetic", "kind_of_order_is_decided_in_this_method": false}, "notes_on_the_results": {"notes": ["The remaining notes are on the crystal's structure and ground state.", "The crystal's relaxation moved far from the starting structure.", "The magnetic order is undecided, since the lowest states are too close to rank with confidence.", "The gap depends on the order: in r²SCAN+U and on the same k-points, another state, with opposed spins and no net moment, has a gap that is 0.10 eV wider."]}, "run_times": {"this_property": ["Our DFT code, r²SCAN+U single point with Bader charges (12 atoms, 216 k-points, spin-polarised): 30 s on 16 vCPUs (Intel Xeon)."]}}